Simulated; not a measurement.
{"formula": "CuGaS2", "space_group": "I-42d", "property": "the optical frequencies, with the atoms that move in each", "method": {"name": "lattice dynamics at Γ, starting from the crystal as relaxed in PBE", "program": "our DFT code", "run_in": "PBE", "as_run": ["Our DFT code calculated the vibrations at Γ by perturbation theory in PBE, for the relaxed crystal."], "in_general": "The harmonic frequencies at the zone centre of the primitive cell are calculated in the ground state's own method and magnetic order, for a metal or an insulator. They leave out the longitudinal shift, anharmonicity and the rest of the zone, so they can't show that a crystal is stable. Against 15 or more crystals' measurements, r²SCAN's and HSE06's highest frequency was typically 2 or 3% off, more if soft. Our DFT code gives the force constants, or VASP the forces on displaced atoms, from which our own scripts take them. The scripts impose the crystal's symmetry and the acoustic sum rule, and find the modes."}, "notes": ["Our DFT code calculated the vibrations at Γ by perturbation theory in PBE, for the relaxed crystal."], "structure": {"cell": {"a": 5.37, "c": 10.638}, "sites": [["Cu", "4a", 0, 0, 0], ["Ga", "4b", 0, 0, 0.5], ["S", "8d", 0.248, 0.25, 0.125]], "relaxed_in": "PBE", "starting_structure": "a measured one from the Crystallography Open Database"}, "values": {"lowest_optical_vibration_at_Γ_in_cm⁻¹": 80, "highest_vibration_at_Γ_without_the_longitudinal_shift_in_cm⁻¹": 339}, "notes_on_the_results": {"notes": ["Optical vibrations at Γ in cm⁻¹, each with the element that has the largest share of its kinetic energy: 80 (×2, 76% Cu), 96 (51% Cu), 103 (77% Cu), 114 (×2, 58% Ga), 161 (×2, 47% Cu), 189 (66% Ga), 244 (73% S), 256 (×2, 79% S), 284 (100% S), 291 (100% S), 310 (×2, 68% S), 325 (100% S), 330 (×2, 82% S), 334 (81% S), 339 (84% S). In a polar crystal these are the transverse frequencies.", "Each element's frequency in cm⁻¹, if one of its atoms moved in every primitive cell, all in step, with the other atoms held, as a root mean square over sites and directions: Cu 126, Ga 191 and S 278. The root mean square of all the frequencies at Γ, with the three acoustic ones as zero, is 228 cm⁻¹."]}, "run_times": {"this_calculation": ["Our DFT code, PBE DFPT Γ-point phonons with their ground state (8 atoms, 245 k-points): 50 s on 16 vCPUs (Intel Xeon)."]}}